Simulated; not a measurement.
{"formula": "K2Cu3CdF12", "space_group": "R-3m", "property": "band gap", "method": {"name": "HSE06, without phonons or spin–orbit coupling", "program": "dft", "known_error": "In our tests HSE06 and r²SCAN disagreed on which magnets are half-metals, as on Co₂MnSi and Co₂FeSi, and we have no test of one spin's gap against measurement."}, "notes": ["HSE06 exaggerates a metal's splitting of the spins, and can make a half-metal of one that really has no such gap, or no moments.", "The calculation keeps the crystal's symmetry, so it could miss a gap that needs orbitals or charges to order, or atoms to pair.", "The remaining notes are on the crystal's structure and ground state.", "Without a U, r²SCAN can turn an insulating oxide or halide with moments into a metal.", "r²SCAN can give a metal moments that are too large, or that the real one lacks, and can choose the wrong order."], "caution": "The crystal's structure or ground state is in some doubt; see the notes after the results.", "structure": {"cell": {"a": 7.307, "c": 16.87}, "sites": [["K", "6c", 0, 0, 0.3788], ["Cu", "9d", 0.5, 0, 0.5], ["Cd", "3a", 0, 0, 0], ["F", "18h", 0.1289, 0.8711, 0.1669], ["F", "18h", 0.1627, 0.8373, 0.9446]], "relaxed_in": "r²SCAN", "starting_structure": "a calculated one from the Alexandria database"}, "values": {"band_gap_eV": 0.0, "gap_of_one_spin_eV": 2.23}, "ground_state": {"method": "r²SCAN", "program": "dft", "energy_above_hull_meV_per_atom": 12, "band_gap_eV": 0.0, "magnetic_order": "ferrimagnetic", "kind_of_order_is_decided_in_this_method": false}, "notes_on_the_results": {"notes": ["The bands touch, cross or nearly do, so any gap is under 0.05 eV.", "The band edges aren't followed once the gap has closed, so how far the bands overlap or have crossed is unknown.", "It is a half-metal in HSE06: the majority spin has a gap of 2.23 eV, with the Fermi level about 2.0 eV above the gap's lower edge.", "In r²SCAN it isn't a half-metal.", "The remaining notes are on the crystal's structure and ground state.", "The magnetic order is undecided, since the lowest states are too close to rank with confidence.", "A non-collinear magnetic order, of which none was calculated, is likely to be lower.", "In its magnetic order, a distortion strains the crystal by up to 1.3% and shifts atoms by up to 0.08 Å, which is averaged out in the structure that is given.", "The ground state's Fermi level lies about 0.5 eV above a gap of about 0.4 eV, with 1 electron between them for every 18 atoms."]}, "run_times": {"this_property": ["HSE06 single point with band energies, 2 runs (18 atoms, 60 k-points, bands at 6 k-points, spin-polarised): 2.4 to 3.6 min each on 16 vCPUs (Intel Xeon).", "PBEsol+U single point, 2 runs (18 atoms, 2×2×2 k-mesh, spin-polarised): 12 s each on 4 vCPUs (Intel Xeon).", "PBEsol+U search for the lowest filling of the orbitals (18 atoms, 2×2×2 k-mesh, spin-polarised, light settings): 2.0 min on 4 vCPUs (Intel Xeon).", "Together these used 1.8 vCPU-hours."]}}